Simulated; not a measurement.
{"formula": "Ba2Pd3SnSb4", "space_group": "P-4m2", "property": "orbital make-up of the electronic states", "method": {"name": "r²SCAN+rVV10, with Löwdin's projections of the states", "program": "our DFT code", "known_error": "In our tests on 61 crystals, our DFT code and VASP agreed within 0.05 eV on a centre and 1 point on a share nine times in ten, but another choice of orbitals often changes a share by 10 to 60% of itself, and typically moves a centre by 0.1 eV, or by 0.3 for an early metal's d and 0.7 for a metal's p."}, "notes": ["Our DFT code projects the states on free atoms' orbitals, made orthogonal by Löwdin's method, and our own script averages over energy, so counts and shares are approximate.", "A shell's centre is the mean energy of the middle 80% of its filled states, over all its element's atoms, and its marks are the means around their 10% and 90% points. Its count includes its share of the bonds, so a formally empty shell has one too.", "Energies are from the Fermi level, and states are counted down to −12 eV, or −17 for Ba 5p, Sn 5s, Sn 5p, Sb 5s and Sb 5p. A shell may have gaps between its marks, so its centre is a mean and needn't be a level. Weight in a distant band can pull a mark far out, and the centre too.", "Densities of states are of both spins, and are converged to about 5%, except beside narrow peaks and in dips. Those at the Fermi level are averaged over about 0.1 eV, so beside a steep edge they take in its tail.", "The rest of the states lies in shells that aren't named, such as most elements' outer s, or in no orbital, as between the atoms. Most metals' empty p shells aren't projected on, so their neighbours' counts and shares take in part of that weight.", "The empty d shell of Ba is projected on for the shares, and not for the counts.", "The d shell of Ba is wide enough to take in part of the neighbours' states, so its weight at the Fermi level can be too high.", "These states are calculated without spin–orbit coupling, which would split Ba 5p, Sb 5p and Sn 5p."], "values": {"filled_shells": {"Ba 5p": {"electrons_per_atom": 6.0, "centre_eV": -13.83, "lower_mark_eV": -14.0, "upper_mark_eV": -13.0}, "Pd 4d": {"electrons_per_atom": 9.4, "centre_eV": -3.15, "lower_mark_eV": -4.6, "upper_mark_eV": -1.6}, "Sn 5s": {"electrons_per_atom": 1.6, "centre_eV": -7.48, "lower_mark_eV": -11.1, "upper_mark_eV": -1.6}, "Sn 5p": {"electrons_per_atom": 2.6, "centre_eV": null, "lower_mark_eV": null, "upper_mark_eV": -1.1}, "Sb 5s": {"electrons_per_atom": 1.7, "centre_eV": -9.61, "lower_mark_eV": -11.1, "upper_mark_eV": -3.7}, "Sb 5p": {"electrons_per_atom": 3.7, "centre_eV": -3.22, "lower_mark_eV": -6.2, "upper_mark_eV": -0.7}}, "states_at_the_fermi_level_per_eV_per_atom": 0.33, "mean_states_per_eV_per_atom_in_ranges_from_the_fermi_level": {"−1.5 to 0 eV": 0.49, "−0.3 to 0 eV": 0.3, "0 to 0.3 eV": 0.35, "0 to 1.5 eV": 0.31}, "shares_at_the_fermi_level_percent": {"Sb 5p": 46, "Pd 4d": 22, "Ba 5d": 12, "Sn 5p": 5, "Sb 5s": 5, "Sn 5s": 4, "the rest": 6}, "states_at_the_fermi_level_per_eV_per_atom_of_its_element": {"Ba 5d": 0.2, "Pd 4d": 0.25, "Sn 5s": 0.12, "Sn 5p": 0.17, "Sb 5s": 0.039, "Sb 5p": 0.39}}, "structure": {"cell": {"a": 4.859, "c": 10.897}, "sites": [["Ba", "2g", 0, 0.5, 0.257], ["Pd", "1a", 0, 0, 0], ["Pd", "2g", 0, 0.5, 0.6121], ["Sn", "1b", 0.5, 0.5, 0], ["Sb", "1c", 0.5, 0.5, 0.5], ["Sb", "1d", 0, 0, 0.5], ["Sb", "2g", 0, 0.5, 0.8574]], "relaxed_in": "r²SCAN+rVV10", "starting_structure": "a calculated one from the Alexandria database"}, "ground_state": {"method": "r²SCAN+rVV10", "program": "our DFT code", "energy_above_hull_meV_per_atom": 84, "magnetic_order": "none"}, "notes_on_the_results": {"notes": ["Part of Sn 5p lies far down, among the s bands, which pull its lower mark down to −10.2 eV, and can pull its centre too, which comes out at −4.16 eV, so neither is given as a value.", "Within 1.5 eV of the Fermi level the density of states, per eV and atom and averaged over about 0.1 eV, is highest (0.68) at −1.30 eV. Within 1.5 eV of the Fermi level it is lowest (0.23) at +1.35 eV."]}, "run_times": {"this_property": ["Our DFT code, r²SCAN+rVV10 single point with density of states, 2 runs (10 atoms, 196 k-points, 1,176-point k-mesh for the density of states): 36 to 37 s each on 16 vCPUs (AMD EPYC).", "Of these, the runs added for the analysis of the shells (methods run: r²SCAN+rVV10) used 9.9 vCPU-minutes.", "Of these, the runs added for the analysis of the Fermi level (methods run: r²SCAN+rVV10) used 9.6 vCPU-minutes.", "A calculation may also rest on runs that weren't added for it."]}}